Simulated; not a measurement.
{"material": "amorphous Nb₅₅Ga₄₅ oxide", "family": "optical oxide films and glasses", "design": {"base": "Nb", "second": "Ga", "second_percent": 45, "third": null, "third_percent": 0, "fourth": null, "fourth_percent": 0}, "nominal_atomic_percent": {"Ga": 14.75, "Nb": 18.03, "O": 67.21}, "method": "The learned potential PET-MAD-S 1.6 cooled 6 melts of about 98 atoms (starting temperature 3300 to 3900 K) at 73 to 87 K/ps, with its pressure corrected to DFT's, to 45% of their starting temperature, and then to 300 K in a few ps. r²SCAN+rVV10 then relaxed each glass's atoms and volume at 0 K. Springs kept the hot anions from pairing. So fast a quench leaves more disorder than a real glass has, and the composition may really crystallise or unmix. VASP then calculated the cells in r²SCAN+rVV10 at one k-point, without spin. A cell counts as relaxed if no force is over 0.15 eV/Å. A learned potential proposes how the ions follow a strain or a field, and directions in which it slides are pinned. That can leave one cell's modulus a fifth too high. The moduli are Voigt's averages, an upper bound. Neighbours are counted within 1.32 times the cation's usual distance to its three nearest anions, and their means are over the cations. The mean bond length averages each kind of bond's median. The formation energy is from the elements' crystals and molecules, whose runs had their own cutoff and k-meshes, with no correction. The electrons' responses are plain r²SCAN's. The spectrum is of independent electrons on a finer mesh, with the empty bands raised by HSE06's shift. Tauc's line is fitted where α is 30,000 to 200,000 per cm, and no gap is given where it ends well below the cells' lowest transitions. The index is at 633 nm, from ε∞ in a finite field, with that spectrum's dispersion.", "check_against_measurements": {"summary": "Against measurements on dense films and bulk glasses of oxides and oxynitrides, this method's mean error, and its root-mean-square error in a change, were: density 1% low and 5% (45 cases); Young's modulus 18% low and 21% (29 cases); index 1% high and 3% (34 cases); dielectric constant κ 3% low and 37% (76 cases); Tauc gap 13% low and 23% (31 cases, and 1 with no value). Over amorphous materials of all sorts, they were 1% high and 2% for 50 bond lengths, and 1% high and 13% for 53 coordination numbers. No formation energy or thermal conductivity was compared.", "properties": {"density": {"bar": "met", "least_change_taken_as_resolved": "12%"}, "Young's modulus": {"bar": "missed, with an error in a change of 21% (23% among films), against a bar of 11% and 64% for predicting no change", "least_change_taken_as_resolved": "26%"}, "refractive index": {"bar": "missed, with an error in a change of 4.1% among films, against a bar of 3.5% and 19% for predicting no change", "least_change_taken_as_resolved": "7%"}, "dielectric constant κ": {"bar": "missed, with an error in a change of 37% (45% among films), against a bar of 15% and 90% for predicting no change", "least_change_taken_as_resolved": "57%"}, "Tauc gap": {"bar": "missed, with an error in a change of 23%, against a bar of 9% and 39% for predicting no change", "least_change_taken_as_resolved": "26%"}, "mean bond length": {"bar": "missed, with an error in a change of 2.7% among films, against a bar of 2% and 22% for predicting no change", "least_change_taken_as_resolved": "4%"}, "mean coordination number": {"bar": "missed, with an error in a change of 13% (15% among films), against a bar of 10% and 69% for predicting no change", "least_change_taken_as_resolved": "17%"}}}, "density_g_per_cm3": {"mean": 4.29, "standard_error": 0.08, "cells": 6}, "youngs_modulus_gpa": {"mean": 67.234, "standard_error": 3.364, "cells": 6}, "refractive_index": {"mean": 1.973, "standard_error": 0.026, "cells": 4}, "static_dielectric_constant": {"mean": 13.463, "standard_error": 1.072, "cells": 4}, "tauc_gap_ev": {"mean": 4.444, "standard_error": 0.028, "cells": 4}, "mean_coordination": {"mean": 5.031, "standard_error": 0.03, "cells": 6}, "mean_bond_length_angstrom": {"mean": 1.923, "standard_error": 0.004, "cells": 6}, "formation_energy_ev_per_atom": {"mean": -2.51, "standard_error": 0.006, "cells": 6}, "reuss_lower_bound_on_youngs_modulus_gpa": 61.09, "neighbours": {"Ga": {"O": {"number": 4.384, "median_distance_angstrom": 1.871}}, "Nb": {"O": {"number": 5.557, "median_distance_angstrom": 1.957}}, "O": {"Ga": {"number": 0.957, "median_distance_angstrom": 1.871}, "Nb": {"number": 1.495, "median_distance_angstrom": 1.957}}}, "spectrum": {"note": "Near and below the gap it includes the defect states that so fast a quench leaves.", "photon_energy_ev": [3.4, 3.9, 4.4, 4.9, 5.4, 5.9, 6.4, 6.9, 7.4], "epsilon_2": [0.0, 0.0, 0.033, 0.43, 1.755, 3.263, 4.378, 4.745, 4.516]}, "notes_on_the_results": {"remarks": ["HSE06's highest filled and lowest empty levels at Γ, which may be a defect's, lie 4.28, 4.11, 4.06, 4.54 eV apart in the cells. It puts the six levels on each side of the gap 1.11 eV further apart, on average, than r²SCAN does.", "Tauc's line is fitted to the cells' mean r²SCAN spectrum of independent electrons, raised by that much, where α is 30,000 to 200,000 cm⁻¹. α first reaches 10,000 cm⁻¹ at 4.60 eV and 100,000 cm⁻¹ at 5.15 eV.", "The cells' own indices are 2.019, 1.998, 1.898, 1.976, and those cells' mean density is 4.351 g/cm³."]}, "run_times": ["melt and quench on the learned potential PET-MAD-S 1.6 (with VASP's single points, to correct its pressure), 4 runs (98 atoms): 3,573 to 4,198 s each on 4 vCPUs (Intel Xeon).", "r²SCAN+rVV10 relaxation in VASP, 6 runs (97 to 98 atoms): 1,068 to 2,608 s each on 16 vCPUs (AMD EPYC, Intel Xeon).", "r²SCAN response to a field in VASP, 4 runs (97 to 98 atoms): 3,193 to 6,743 s each on 16 vCPUs (AMD EPYC).", "r²SCAN response to a field in VASP (again, by damped steps, as the Born charges had missed their sum rule), 3 runs (97 to 98 atoms): 7,053 to 7,201 s each on 16 vCPUs (AMD EPYC, Intel Xeon).", "r²SCAN+rVV10 force constants in VASP, 4 runs (97 to 98 atoms): 1,333 to 1,748 s each on 16 vCPUs (AMD EPYC).", "r²SCAN+rVV10 elastic constants in VASP, 6 runs (97 to 98 atoms): 2,208 to 4,363 s each on 16 vCPUs (AMD EPYC, Intel Xeon).", "HSE06 levels in VASP, 4 runs (97 to 98 atoms): 290 to 619 s each on 16 vCPUs (AMD EPYC, Intel Xeon).", "r²SCAN optical spectrum in VASP, 4 runs (97 to 98 atoms): 877 to 2,735 s each on 16 vCPUs (AMD EPYC, Intel Xeon).", "melt and quench on the learned potential PET-MAD-S 1.6 (with VASP's single points, to correct its pressure), 2 runs (97 atoms): 2,340 to 2,925 s each on 16 vCPUs (Intel Xeon)."]}